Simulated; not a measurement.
{"formula": "MnP4O12", "space_group": "P2_1", "property": "magnetic ground state among collinear orders", "method": {"name": "r²SCAN+U (U = 1.7 eV on Mn)", "program": "dft", "known_error": "On oxides and halides with a U in our tests, it told rightly whether a magnet has a net moment or is an antiferromagnet in 158 of 184, missed measured ordered moments by 0.3 μB on average, and gave an order to 10 of 11 that really have none. Its competing phases and elements may have used one too. Put on one zero, their energies agreed within 0.13 meV per atom in nine of ten, but about one magnetic run in fifty ended in another state."}, "notes": ["The moments are spins alone, and a site's is that within a sphere whose radius is about 0.4 of its atom's shortest bond.", "In our tests on oxides, the gap in r²SCAN with a U missed measured ones by 0.5 eV on average, and was about as often too wide as too narrow."], "caution": "Some of these results are doubtful; see the notes after them.", "values": {"magnetic_order": "ferromagnetic", "kind_of_order_is_decided_in_this_method": false, "net_moment_μB_per_formula_unit": 3.0, "magnetisation_T": 0.15, "site_moments_μB": {"Mn": 2.56}, "list_of_orders": [{"order": "parallel spins", "energy_meV_per_magnetic_atom": 0}, {"order": "spins opposed in none of the Mn–Mn pairs at 5.02 Å, half at 6.62 Å and none at 7.26 Å", "energy_meV_per_magnetic_atom": 0.2}, {"order": "spins opposed in none of the Mn–Mn pairs at 5.02 Å, none at 6.62 Å and all at 7.26 Å", "energy_meV_per_magnetic_atom": 0.2}, {"order": "spins opposed in none of the Mn–Mn pairs at 5.02 Å, all at 6.62 Å and none at 7.26 Å", "energy_meV_per_magnetic_atom": 0.3}, {"order": "spins opposed in all of the Mn–Mn pairs at 5.02 Å, all at 6.62 Å and all at 7.26 Å", "energy_meV_per_magnetic_atom": 1.0}]}, "structure": {"cell": {"a": 5.018, "b": 13.242, "c": 7.259, "beta": 101.63}, "sites": [["Mn", "2a", 0.009, -0.0001, 0.0139], ["P", "2a", 0.2758, 0.5943, 0.3624], ["P", "2a", 0.3854, 0.9449, 0.4103], ["P", "2a", 0.4686, 0.3633, 0.9303], ["P", "2a", 0.4816, 0.136, 0.949], ["O", "2a", 0.1228, 0.5086, 0.2431], ["O", "2a", 0.1336, 0.9829, 0.273], ["O", "2a", 0.1365, 0.688, 0.3862], ["O", "2a", 0.1968, 0.3781, 0.9835], ["O", "2a", 0.2139, 0.1212, 1.0091], ["O", "2a", 0.2827, 0.5785, 0.9344], ["O", "2a", 0.3037, 0.9272, 0.9624], ["O", "2a", 0.3531, 0.8945, 0.5813], ["O", "2a", 0.4192, 0.5429, 0.5536], ["O", "2a", 0.4423, 0.7511, 0.0211], ["O", "2a", 0.4464, 0.3756, 0.7135], ["O", "2a", 0.4586, 0.1149, 0.7354]], "relaxed_in": "r²SCAN+U (U = 1.7 eV on Mn)", "starting_structure": "a calculated one from the Alexandria database"}, "ground_state": {"method": "r²SCAN+U", "program": "dft", "energy_above_hull_meV_per_atom": 41}, "notes_on_the_results": {"notes": ["By their coarse meshes of k-points, the list's energies can be several meV off.", "Another structure of this formula, one from the Materials Project in space group Pbcn, lies 9 meV per atom below the crystal.", "The magnetic order is undecided, since the lowest states are too close to rank with confidence. One of them has opposed spins and no net moment, and the values are for another.", "This is the lowest state found from 13 collinear starts. The list's distances and energies, per Mn, are from rougher runs with fewer k-points, on the structure relaxed from parallel spins. An order that turns over less often, as with two layers up and two down, lies closer to parallel spins, at +0.2 meV per Mn with the full k-points, but isn't counted as the best other state. In the rougher runs, an opposed order at +1.4 meV per Mn has a gap in r²SCAN+U that is 0.10 eV wider than parallel spins'. The list leaves out further states, from +0.4 up."]}}